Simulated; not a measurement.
{"formula": "Sc8PdZn2", "space_group": "C2/m", "property": "magnetic ordering temperature, exchange couplings and magnons", "method": {"name": "r²SCAN linear response, with a classical Monte Carlo", "program": "The DFT code and UppASD 6.0.2"}, "notes": ["The spins are turned slightly, with all the electrons free to relax, and the energy is mapped on E = −Σ J e·e over pairs of unit vectors, so a positive J favours parallel spins.", "The Curie–Weiss temperature is much rougher than an ordering temperature, and can have the wrong sign where couplings compete.", "A coupling's neighbours are the number of such pairs that an atom of its first site has, on average.", "An element's sites are numbered as they come in the structure."], "caution": "Some of these results are doubtful; see the notes after them.", "values": {"curie_temperature_K": 43, "mean_field_temperature_K": 77, "curie_weiss_temperature_K": 77, "model_keeps_the_order": true, "magnon_bandwidth_meV": 115, "mean_spins_with_what_they_induce_μB": {"Sc1": 0.66}, "chief_couplings": [{"pair": "Sc1–Sc1", "distance_Å": 3.28, "neighbours": 1, "J_meV": 8.1}, {"pair": "Sc1–Sc1", "distance_Å": 4.8, "neighbours": 2, "J_meV": 1.2}, {"pair": "Sc1–Sc1", "distance_Å": 5.48, "neighbours": 2, "J_meV": 2.0}, {"pair": "Sc1–Sc1", "distance_Å": 5.48, "neighbours": 1, "J_meV": 0.8}, {"pair": "Sc1–Sc1", "distance_Å": 5.81, "neighbours": 2, "J_meV": 1.3}, {"pair": "Sc1–Sc1", "distance_Å": 7.53, "neighbours": 2, "J_meV": -0.6}, {"pair": "Sc1–Sc1", "distance_Å": 8.58, "neighbours": 1, "J_meV": 3.9}, {"pair": "Sc1–Sc1", "distance_Å": 14.78, "neighbours": 1, "J_meV": -0.8}]}, "structure": {"cell": {"a": 16.216, "b": 4.802, "c": 6.405, "beta": 110.37}, "sites": [["Sc", "4i", 0.0922, 0, 0.4485], ["Sc", "4i", 0.1653, 0, 0.9675], ["Sc", "4i", 0.3034, 0, 0.6975], ["Sc", "4i", 0.476, 0, 0.2207], ["Pd", "2a", 0, 0, 0], ["Zn", "4i", 0.3212, 0, 0.2977]], "relaxed_in": "r²SCAN", "starting_structure": "a calculated one from the Alexandria database"}, "ground_state": {"method": "r²SCAN", "program": "dft", "energy_above_hull_meV_per_atom": 65, "magnetic_order": "ferromagnetic"}, "notes_on_the_results": {"notes": ["No d or f shell in it has a moment of over 0.25 μB, so the model takes the atoms with the largest moments for its spins. Such moments needn't act as rigid spins, so its temperatures may be far off.", "In this calculation it is a metal. The moments on Sc3 (0.14 μB) and Sc4 (0.17 μB) count as induced, and not as spins. Induced moments are by Hirshfeld's partitioning.", "All of one atom's couplings add up to: Sc1 +19.8 meV. The model fades them out between 12 and 24 Å, and each sum is of the faded ones, though the chief couplings are given whole.", "This order isn't quite stable in the model, but cooling it in UppASD finds nothing that is lower by a thousandth of its energy. But the DFT code, with all the couplings that its k-mesh gives and none faded out, warned that the order is unstable. So it is doubtful that the order holds, though the model keeps it.", "In one direction its order has next to no stiffness, since its layers or chains are hardly coupled or since couplings cancel, and a lone layer or chain of such spins never quite orders. So the Monte Carlo's figure is only an estimate: the temperature at which the order spreads across the finite sample that was simulated, or across one of its layers. Whether and where the real crystal orders would depend on its anisotropy and on quantum fluctuations, which are left out. Couplings that oppose this order cancel 30% of those that favour it. The Monte Carlo's figure is sensitive to errors in that share.", "The magnons are from linear spin-wave theory without anisotropy, and some spins twist almost freely, at least in one direction, so no stiffness is given for the long waves. The higher magnons would be broadened by the electrons' spin flips. The model holds these small moments at a fixed size, so its magnons may be far off.", "The response is on a k-mesh of 384 points, with a smearing of 0.1 eV.", "Moments this small change their size as they turn, which the model leaves out, so the temperatures may be wrong by a factor of two or more.", "A metal's distant couplings converge slowly. In our test on 142 metals of up to 16 atoms, by the force theorem, a k-mesh 1.5 times as fine, with the couplings faded out by 36 Å, changed the mean-field temperature by a median 1%. It changed those stiffnesses and magnon speeds that we would give as values by a median 3%, and one in ten by over 14%, and it reversed the order's stability against small turns in 9 of the metals.", "The remaining notes are on the crystal's structure and ground state.", "DFT often gives a metal weak moments that the real one lacks, so this one's may not be real."]}, "run_times": {"this_property": ["r²SCAN single point (11 atoms, 72 k-points, spin-polarised, light settings): 24 s on 4 vCPUs (Intel Xeon).", "r²SCAN single point with exchange couplings (11 atoms, 384 k-points, spin-polarised): 9.5 min on 16 vCPUs (Intel Xeon).", "UppASD, classical Heisenberg Monte Carlo temperature scan with the model's ground state and spin waves (2 spins and 468 couplings per cell, supercells of some thousands of spins): 5.4 min on 2 vCPUs (AMD EPYC).", "Together these used 2.7 vCPU-hours."]}}